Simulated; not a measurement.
{"formula": "CsRe3S4Br2", "space_group": "P2_1/c", "property": "electric field gradients and quadrupole couplings", "method": {"name": "r²SCAN+rVV10", "program": "dft", "known_error": "In our tests on 74 crystals, 83 quadrupole couplings of various elements lay typically 10% from the measured ones, and within 25% four times in five, though small ones can be far off."}, "notes": ["The gradients are for atoms at rest. Vzz is the tensor's principal value of largest size. A coupling is the size of eQVzz/h, for the isotope's tabulated quadrupole moment Q (Stone, IAEA, INDC(NDS)-0833, 2021). A site's number counts its element's sites in the structure's order. The gradients are calculated with harder PAW data than usual, which can change the gradients at elements other than Re by about a tenth.", "Spin–orbit coupling is left out, which can move the gradients at and beside Re. In our tests it moved some heavy elements' by next to nothing, and Bi's in Bi₂Se₃ by over half.", "The remaining notes are on the crystal's structure and ground state.", "The gap in r²SCAN+rVV10 is typically 20 to 30% too narrow, by our tests."], "caution": "Some of these results are doubtful; see the notes after them.", "structure": {"cell": {"a": 6.374, "b": 18.376, "c": 9.81, "beta": 114.3}, "sites": [["Cs", "4e", 0.0524, 0.1913, 0.0632], ["Re", "4e", 0.1411, 0.5818, 0.1058], ["Re", "4e", 0.1761, 0.0586, 0.6578], ["Re", "4e", 0.2175, 0.0061, 0.4253], ["S", "4e", 0.0911, 0.5264, 0.3145], ["S", "4e", 0.1717, 0.6225, 0.8811], ["S", "4e", 0.2362, 0.1342, 0.4761], ["S", "4e", 0.499, 0.017, 0.3104], ["Br", "4e", 0.3253, 0.6992, 0.2431], ["Br", "4e", 0.4145, 0.141, 0.874]], "relaxed_in": "r²SCAN+rVV10", "starting_structure": "a measured one from the Crystallography Open Database"}, "values": {"sites": {"Cs": {"Vzz_1e21_V_per_m2": -5.33, "asymmetry": 0.76, "isotope": "133Cs", "quadrupole_coupling_size_MHz": 0.442, "highest_NQR_line_MHz": 0.089}, "Re1": {"Vzz_1e21_V_per_m2": 3.17, "asymmetry": 0.27, "Vzz_axis": "at 23° to its shortest bond (to S)", "isotope": "187Re", "quadrupole_coupling_size_MHz": 149, "highest_NQR_line_MHz": 43.9}, "Re2": {"Vzz_1e21_V_per_m2": -2.67, "asymmetry": 0.9, "Vzz_axis": "at 79° to its shortest bond (to S)", "isotope": "187Re", "quadrupole_coupling_size_MHz": 125, "highest_NQR_line_MHz": 33.6}, "Re3": {"Vzz_1e21_V_per_m2": 10.1, "asymmetry": 0.73, "Vzz_axis": "at 19° to its shortest bond (to S)", "isotope": "187Re", "quadrupole_coupling_size_MHz": 474, "highest_NQR_line_MHz": 131}, "S1": {"Vzz_1e21_V_per_m2": 1.92, "asymmetry": 0.27, "isotope": "33S", "quadrupole_coupling_size_MHz": 3.22, "highest_NQR_line_MHz": 1.63}, "S2": {"Vzz_1e21_V_per_m2": -1.15, "asymmetry": 0.29, "isotope": "33S", "quadrupole_coupling_size_MHz": 1.94, "highest_NQR_line_MHz": 0.981}, "S3": {"Vzz_1e21_V_per_m2": -1.31, "asymmetry": 0.45, "isotope": "33S", "quadrupole_coupling_size_MHz": 2.2, "highest_NQR_line_MHz": 1.13}, "S4": {"Vzz_1e21_V_per_m2": -4.02, "asymmetry": 0.93, "isotope": "33S", "quadrupole_coupling_size_MHz": 6.75, "highest_NQR_line_MHz": 3.83}, "Br1": {"Vzz_1e21_V_per_m2": 33.9, "asymmetry": 0.11, "isotope": "79Br", "quadrupole_coupling_size_MHz": 253, "highest_NQR_line_MHz": 127}, "Br2": {"Vzz_1e21_V_per_m2": 34.6, "asymmetry": 0.11, "isotope": "79Br", "quadrupole_coupling_size_MHz": 258, "highest_NQR_line_MHz": 129}}}, "ground_state": {"method": "r²SCAN+rVV10", "program": "dft", "energy_above_hull_meV_per_atom": 0, "magnetic_order": "none"}, "notes_on_the_results": {"notes": ["By Löwdin's projections, Re1's d orbitals hold 5.79 electrons, and dxy + dx²−y² − (dxz + dyz)/2 − dz² is +0.02, with z along the axis of Vzz; Re2's d orbitals hold 5.78 electrons, and dxy + dx²−y² − (dxz + dyz)/2 − dz² is +0.01, with z along the axis of Vzz; Re3's d orbitals hold 5.85 electrons, and dxy + dx²−y² − (dxz + dyz)/2 − dz² is +0.03, with z along the axis of Vzz. These counts move charge from anions to cations, so they compare only between sites with like neighbours, and to about 0.03 electron. A positive imbalance makes Vzz more positive, but uneven p orbitals, which aren't counted, often outweigh it.", "Where the asymmetry is near 1, Vzz's sign and axis say little."]}, "run_times": {"this_property": ["r²SCAN+rVV10 single point with electric field gradients (40 atoms, 48 k-points, 800 eV cutoff): 6.1 min on 16 vCPUs (AMD EPYC).", "r²SCAN+rVV10 single point (40 atoms, 48 k-points): 63 s on 16 vCPUs (AMD EPYC).", "Together these used 1.9 vCPU-hours."]}}